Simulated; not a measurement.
{"formula": "Cu(OH)F", "space_group": "P2_1/c", "property": "surface energy and band edges", "of": {"face": "(0 1 0)", "termination": "OH, with CuF at 0.13 Å beneath it as cut"}, "method": {"name": "r²SCAN+rVV10 on a slab, with HSE06 for the band edges that are marked so", "program": "dft", "known_error": "Magnets with a gap are untested, and on ten faces of other crystals ionisation energies were on average 0.8 eV too low in r²SCAN and 0.4 eV off in HSE06, and up to 1.7 and 1.1 too low."}, "notes": ["The slab was started in the crystal's magnetic order, and no other was tried at the face.", "The band edges are the crystal's own, and leave out the face's states in the gap.", "Layers, chains or molecules can stay where the learned potential left them, with forces under the limit, so the outer atoms' moves are unsure.", "The moments are sizes, for each element's outermost atoms, however deep those lie. Each is within a sphere whose radius is about 0.4 of its atom's shortest bond, so a change in that bond at the face changes the value by that alone.", "The cut breaks 8.2 Cu–F (2.36 Å) and 8.2 Cu–O (1.95 Å) bonds per nm², for the two new faces together.", "The slab's atoms weren't shaken in DFT, so any distortion that orders the orbitals at the face may have been missed. In our tests with a U on six faces whose ions have a choice of orbitals, shaking lowered two surface energies, by 12 and 23%.", "The slab is bare and stoichiometric. A learned potential (PET-OMat) chose its cut and starting positions, from which r²SCAN+rVV10 relaxed it, with its middle held. A reconstruction may have been missed.", "The remaining notes are on the crystal's structure and ground state.", "Without a U, the gap in r²SCAN+rVV10 of a compound with moments on an open d shell can be several times too narrow.", "r²SCAN+rVV10 can choose the wrong magnetic order, or give one to a crystal that really has none."], "structure": {"cell": {"a": 5.039, "b": 6.309, "c": 5.291, "beta": 113.61}, "sites": [["Cu", "4e", 0.01, 0.1208, 0.2428], ["O", "4e", 0.174, 0.6383, 0.6613], ["H", "4e", 0.3891, 0.6368, 0.7494], ["F", "4e", 0.2722, 0.1127, 0.6275]], "relaxed_in": "r²SCAN+rVV10", "starting_structure": "a measured one from the Crystallography Open Database", "slab": {"atoms": 48, "thickness_A": 18.9, "surface_cell": {"a": 5.04, "b": 5.29, "gamma": 113.6}}}, "values": {"surface_energy_J_per_m2": 0.89, "ionisation_energy_eV": 6.42, "electron_affinity_eV": 4.94, "ionisation_energy_hse06_eV": 7.72, "electron_affinity_hse06_eV": 3.46, "gap_at_face_eV": 1.17, "empty_surface_states_below_conduction_bottom_eV": 0.32, "tensile_surface_stress_averaged_over_directions_N_per_m": 0.0, "outer_atoms_move_out_from_slab_middle_A": {"H": -0.06, "O": -0.07}, "moment_within_spheres_of_topmost_atoms_μB": {"Cu": 0.65}, "their_moment_within_spheres_in_the_crystal_μB": {"Cu": 0.71}}, "ground_state": {"method": "r²SCAN+rVV10", "program": "dft", "energy_above_hull_meV_per_atom": 5, "magnetic_order": "antiferromagnetic"}, "notes_on_the_results": {"notes": ["Another cut of this face gives 0.84 J/m².", "The remaining notes are on the crystal's structure and ground state.", "The crystal lies 5 meV per atom above another structure of this formula, one from our own calculations in space group P2_12_12_1."]}, "run_times": {"this_property": ["The learned potential PET-OMat, first guess at the structure, which DFT may not use (16 atoms): 8 s on 4 vCPUs (Intel Xeon).", "The learned potential PET-OMat, screening and relaxations of candidate slabs, 4 runs: from 2.1 min (at most 96 atoms, 1 face) to 11 min (at most 96 atoms, 13 faces) on 16 vCPUs (AMD EPYC), summing to 19 min.", "r²SCAN+rVV10 relaxation in a fixed cell, 8 runs (spin-polarised, cell with vacuum): from 29 s (32 atoms, 16 k-points, 5 steps) to 53 s (48 atoms, 16 k-points, 4 steps) on 16 vCPUs (AMD EPYC), summing to 5.8 min.", "r²SCAN+rVV10 single point, 14 runs (spin-polarised): from 12 s (16 atoms, 84 k-points) to 68 s (80 atoms, 12 k-points, cell with vacuum) on 16 vCPUs (AMD EPYC), summing to 6.3 min.", "r²SCAN+rVV10 single point (16 atoms, 4×4×4 k-mesh, spin-polarised): 15 s on 4 vCPUs (AMD EPYC).", "r²SCAN+rVV10 single point with band energies, 4 runs (spin-polarised, cell with vacuum): from 68 s (48 atoms, 16 k-points, bands at 38 k-points) to 2.6 min (80 atoms, 12 k-points, bands at 29 k-points) on 16 vCPUs (AMD EPYC), summing to 7.1 min.", "r²SCAN+rVV10 single point with band energies (16 atoms, 48 k-points, bands at 1 k-point, spin-polarised): 16 s on 4 vCPUs (AMD EPYC).", "HSE06 single point with band energies (16 atoms, 48 k-points, bands at 2 k-points, spin-polarised): 71 s on 16 vCPUs (AMD EPYC).", "HSE06 single point, 4 runs (spin-polarised, cell with vacuum): from 69 s (32 atoms, 9 k-points) to 2.2 min (48 atoms, 6 k-points) on 16 vCPUs (AMD EPYC), summing to 6.1 min.", "Together these used 12 vCPU-hours.", "These runs were for 4 cuts of its faces together."]}}